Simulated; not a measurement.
{"formula": "Cs3Be2F8", "space_group": "R-3m", "property": "band gap", "method": {"name": "HSE06, without phonons or spin–orbit coupling", "program": "dft", "known_error": "In our tests HSE06 and r²SCAN disagreed on which magnets are half-metals, as on Co₂MnSi and Co₂FeSi, and we have no test of one spin's gap against measurement."}, "notes": ["HSE06 exaggerates a metal's splitting of the spins, and can make a half-metal of one that really has no such gap, or no moments.", "The calculation keeps the crystal's symmetry, so it could miss a gap that needs orbitals or charges to order, or atoms to pair.", "The remaining notes are on the crystal's structure and ground state.", "r²SCAN can give a metal moments that are too large, or that the real one lacks, and can choose the wrong order."], "caution": "The crystal's structure or ground state is in some doubt; see the notes after the results.", "structure": {"cell": {"a": 6.039, "c": 22.536}, "sites": [["Cs", "3a", 0, 0, 0], ["Cs", "6c", 0, 0, 0.2085], ["Be", "6c", 0, 0, 0.4122], ["F", "6c", 0, 0, 0.3435], ["F", "18h", 0.1406, 0.8594, 0.5663]], "relaxed_in": "r²SCAN", "starting_structure": "a calculated one from the Alexandria database"}, "values": {"band_gap_eV": 0.0, "gap_of_one_spin_eV": 9.87, "sizes_of_the_largest_moments_within_atomic_spheres_μB": {"F": 0.15}}, "ground_state": {"method": "r²SCAN", "program": "dft", "energy_above_hull_meV_per_atom": 48, "band_gap_eV": 0.0, "magnetic_order": "ferromagnetic", "kind_of_order_is_decided_in_this_method": false}, "notes_on_the_results": {"notes": ["It is a half-metal in HSE06: the majority spin has a gap of 9.87 eV, with the Fermi level about 0.8 eV above the gap's lower edge.", "In r²SCAN it is a half-metal too.", "The remaining notes are on the crystal's structure and ground state.", "The magnetic order is undecided, since the lowest states are too close to rank with confidence.", "The crystal's carriers and moments are those of holes in its anions' p bands. A functional without exact exchange spreads such holes too far, and so can a hybrid on the same symmetric structure. A real crystal would probably trap them, on single anions or in bonds between two, and not be a magnetic metal."]}, "run_times": {"this_property": ["HSE06 single point with band energies (13 atoms, 108 k-points, bands at 5 k-points, spin-polarised): 91 s on 16 vCPUs (Intel Xeon)."]}}